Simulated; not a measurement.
{"formula": "Cu2Al2Te3Se", "space_group": "C2", "property": "point defect", "of": {"defect": "F on Se's site"}, "method": {"name": "HSE06 supercell at one k-point, with the atoms held where r²SCAN+rVV10 left them after a search in PBEsol, and corrected for its size", "program": "VASP 6.6.1, with our DFT code for the band gap and the permittivities, and pydefect 0.10.1 for the correction", "known_error": "Twenty donors' levels were 0.13 eV from measured ones on average, but the eight deeper than 0.1 eV were 0.3 off and the worst 1.2."}, "notes": ["Charges from +1 to −1 were calculated, in a supercell of 48 atoms whose images lie 11.0 Å apart. There, at one mean-value k-point, away from Γ, VASP relaxed eleven defect structures with PBEsol, and then, with r²SCAN+rVV10, the best at each charge that the defect held. A relaxation stops, often at its first step in the second functional, once it is predicted to gain under 4 meV more in the first or 8 meV in the second, and that gain is counted. One that runs out of steps may have up to 50 meV left. The size correction (after Kumagai and Oba) uses a static permittivity of 9.7 to 10.1 by axis.", "Only the nearest neighbours are listed, so longer bonds may be left out.", "The remaining notes are on the crystal's structure and ground state.", "r²SCAN+rVV10 puts Cu's and Ag's filled d levels too high, so such a compound's gap is typically 0.6 to 1.1 eV too narrow, and can close."], "structure": {"cell": {"a": 13.076, "b": 5.901, "c": 5.909, "beta": 116.39}, "sites": [["Cu", "4c", 0.1195, 0, 0.8569], ["Al", "4c", 0.1204, 0.474, 0.3827], ["Te", "2a", 0, 0.7421, 0], ["Te", "4c", 0.2498, 0.7359, 0.7594], ["Se", "2b", 0, 0.236, 0.5]], "relaxed_in": "r²SCAN+rVV10", "starting_structure": "a calculated one from the Open Quantum Materials Database"}, "values": {"host_band_gap_eV": 2.05, "stable_charges": [1, -1], "transition_levels": [{"charges": "+1/-1", "above_valence_band_eV": 1.21, "below_conduction_band_eV": 0.83}]}, "ground_state": {"method": "r²SCAN+rVV10", "program": "our DFT code", "energy_above_hull_meV_per_atom": 13, "magnetic_order": "none"}, "notes_on_the_results": {"notes": ["VASP then ran HSE06 on four of the defect's structures and on the perfect cell, with the atoms held. Those are the states that were stable in r²SCAN or might become so, and the hybrid hasn't tested any other charge. The valence-band top is the perfect cell's highest level, moved by r²SCAN's step from its k-point to the true top, and the gap of 2.0 eV is HSE06's by our DFT code. These values leave out spin–orbit coupling, which narrows the ground state's gap by 0.10 eV.", "As the Fermi level rises through the gap, the defect's charge goes from +1 to −1. (+1/−1) lies 1.21 eV above the valence-band top and 0.83 eV below the conduction-band bottom. It takes more than one electron at once (negative U), and there the charge 0 lies 0.25 eV higher.", "Counting from the valence-band top, the study from r²SCAN+rVV10's energies, in the same gap, has (+1/−1) at 1.23 eV.", "At a charge of +1, it has 2 Al at 1.86 Å, where Se had 2 Cu at 2.43 Å and 2 Al at 2.43 Å (of which 2 Cu are now 3.83 to 3.88 Å away), and lies 1.0 Å off the site, and 2 Cu atoms have moved 0.7 to 0.8 Å away from the defect's site. At a charge of −1, it has 1 Al at 1.72 Å and 1 Cu at 2.57 Å, where Se had 2 Cu at 2.43 Å and 2 Al at 2.43 Å (of which 1 Cu is now 2.81 Å away and 1 Al is now 3.21 Å away), and lies 1.1 Å off the site, and one Al atom has moved 0.9 Å towards the defect's site."]}, "run_times": {"this_property": ["Our DFT code, r²SCAN single point, 2 runs (8 atoms): 12 s (48 k-points) and 21 s (200 k-points) on 4 vCPUs (AMD EPYC).", "Our DFT code, r²SCAN single point with band energies, 3 runs (8 atoms): from 11 s (48 k-points, bands at 20 k-points) to 24 s (48 k-points, bands at 106 k-points) on 4 vCPUs (AMD EPYC), summing to 57 s.", "Our DFT code, HSE06 single point with band energies (8 atoms, 75 k-points, bands at 3 k-points): 2.0 min on 16 vCPUs (AMD EPYC).", "Our DFT code, r²SCAN DFPT Γ-point phonons, permittivity and Born charges with their ground state (8 atoms, 128 k-points, further k-points of its own for the field's response): 1.7 min on 16 vCPUs (AMD EPYC).", "pydefect, finite-size charge corrections, 15 runs: 2 to 3 s each on 4 vCPUs (AMD EPYC), summing to 40 s.", "Its runs, timed or not, include those on the perfect crystal, and the semilocal search for the defect's structures."]}}